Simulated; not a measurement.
{"material": "amorphous SiO₂/largely crystalline HfO₂ with an oxide layer of In, at 10.9×10¹⁴ cations/cm²", "family": "thinner and thicker dipole layers between amorphous silica and largely crystalline hafnia", "design": {"dopant": "In", "codopant": null, "share": 50, "cations": 12}, "added_cations_1e14_per_cm2": {"In": 10.88}, "method": "Learned potentials made this structure. NEP89 quenched the two films, and PET-MAD relaxed them, and then, with every mass set to 25 u, melted the middle of the stack at 5000 K, held it at 3200 K for 4.5 ps, cooled it to 1400 K in 9 ps and then to 100 K, and relaxed it. r²SCAN at 500 eV (PAW, Γ point, dipole correction) then relaxed it for up to 12 steps, towards 0.12 eV/Å. Atoms tagged 0 stayed where the potentials put them, and those tagged 2 moved as one body. The undoped stacks' and crystalline oxides' values were calculated beforehand in the DFT code, with the same PAW files. A threshold shift is the vacuum step of a blank, which is the same stack with a layer of HfO₂, less this stack's. The blank's layer has as many cations as this one. What HSE06 adds to the blank is taken from a blank with eight. No cell was tested for whether bonds still join the silica to the hafnia.", "check_against_measurements": "At this dose the method failed its check. With La, Al and Y, mean shifts from the blank were 0.37 V off, where predicting no shift gives 0.29, though the three came out in the measured order. From the stack with no layer, which wasn't the check's zero, they were 0.20 V off. The measured values were interpolated or scaled from other doses, and the other elements and quantities are unchecked at this one. No measured shift was compared for In.", "limits": "There is no silicon channel, gate metal or fixed charge, and the layer was put at the interface by hand. The potentials have no explicit long-range electrostatics. PET-MAD's energies favour large dipoles more than r²SCAN's do, so it probably exaggerates differences between layers. The slab's free faces can set its gap. The melt's height is fixed by an assumed volume for each oxide, which the added thickness mostly repeats.", "note": "This is one small glass. Its step scatters from glass to glass by 0.6 to 1.2 V, depending on the layer, so only the mean of many is a prediction. A state's shares are as the DFT code divides it among the atoms, and another division would give other shares.", "zero_of_the_shifts": "The blank only adds HfO₂ to HfO₂, which should shift nothing, yet its vacuum step lies 0.41 ± 0.05 V from that of the stack with no layer, for an unknown cause. So the zero of these shifts is unsure by about that much, and those from the blank were mostly more negative than the measured ones. This layer's mean shift is negative from the blank and positive from the stack with no layer, so the calculation doesn't show which way it moves a threshold.", "threshold_shift_of_all_cells_V": {"mean": -0.212, "standard_error": 0.07, "cells": 126, "mean_from_the_stack_with_no_layer": 0.197}, "r2SCAN": {"vacuum_step_hafnia_less_silica_eV": -1.482, "slab_gap_eV": 2.733, "highest_filled_state_shares": {"O": 0.95, "Si": 0.0, "Hf": 0.05, "In": 0.0}, "lowest_empty_state_shares": {"O": 0.57, "Si": 0.02, "Hf": 0.03, "In": 0.37}, "threshold_shift_V": -0.232, "largest_force_left_eV_per_angstrom": 0.114, "dopants": {"In": {"effective_coordination_number": 4.49, "oxygen_bond_angstrom": 2.11, "share_of_its_oxygens_on_Si": 0.32, "share_of_its_oxygens_on_Hf": 0.56}}, "Si_O_Si_bridges": 42, "oxygens_on_one_Si": 12, "O_O_bonds": 0}, "structure_from_the_learned_potentials": {"cell_angstrom": [10.5, 10.5, 30.0], "elements": "O Si Si O O Si Si O O Si O O O O O O Si Si O O O O O Si O O O O O Si O O Si Si Si O O O O O Si O Si O O Si O Si O O O O O O Si Si Si O Si O Si O O O O O Si Si Si O O O O O O O Hf O O Hf Hf O Hf O Hf O O Hf O O O Hf O O Hf O Hf O O Hf O O O O Hf O O O Hf Hf O O O Hf O Hf O Hf O O O Hf O Hf O Hf O O O Hf O O Hf O O Hf O Hf O O O Hf O O O O In O O O O O O O In O In In O In O O O In In In O In O In O In O In", "tags": "011101101001001000001100111100000101100011010011010001100011010011011000122121121211212112122221111211222212211222212111211221121211122122112122111111111111111111111111111111", "positions_angstrom": [[3.617, 1.126, 7.226], [8.463, 0.989, 11.705], [7.327, 10.327, 14.052], [8.152, 1.099, 10.103], [2.63, 7.328, 5.399], [6.351, 5.364, 13.971], [1.478, 1.616, 10.642], [6.095, 4.151, 5.636], [4.411, 8.768, 10.712], [1.507, 3.139, 6.022], [9.418, 0.23, 5.853], [1.816, 8.027, 9.886], [2.141, 4.634, 5.783], [0.182, 6.115, 5.845], [6.028, 3.529, 10.141], [10.441, 2.784, 5.689], [6.279, 2.517, 5.826], [1.749, 6.162, 6.175], [7.219, 9.412, 6.704], [8.988, 1.961, 7.776], [1.281, 8.396, 12.404], [5.937, 9.556, 14.289], [2.459, 2.173, 5.125], [8.832, 9.543, 6.805], [6.175, 6.987, 13.937], [4.563, 8.438, 15.922], [9.974, 7.129, 10.846], [8.55, 9.231, 14.321], [9.32, 8.074, 6.409], [2.61, 7.685, 8.494], [4.846, 8.746, 6.166], [6.202, 2.205, 7.425], [6.778, 5.261, 6.626], [5.108, 8.144, 14.363], [9.443, 6.507, 6.781], [0.242, 1.303, 9.673], [7.312, 9.412, 17.192], [1.699, 2.822, 7.617], [9.465, 6.393, 8.412], [7.808, 2.2, 5.374], [0.66, 4.519, 11.624], [5.608, 6.323, 10.616], [3.26, 8.761, 5.942], [1.631, 5.857, 11.589], [5.09, 1.649, 5.11], [9.194, 1.832, 6.151], [2.809, 1.689, 9.724], [1.056, 7.356, 11.17], [9.324, 9.931, 8.304], [1.366, 3.024, 11.543], [3.969, 6.852, 8.808], [2.619, 8.9, 7.42], [6.53, 4.688, 8.126], [9.683, 10.473, 11.843], [6.448, 4.962, 10.873], [3.077, 2.262, 8.253], [6.088, 8.315, 7.072], [6.265, 6.781, 6.582], [9.37, 5.897, 9.943], [1.851, 0.6, 11.843], [3.602, 1.123, 5.595], [6.296, 4.703, 12.49], [8.343, 5.433, 6.282], [1.749, 6.509, 7.782], [7.209, 0.354, 12.537], [10.308, 4.643, 13.017], [5.746, 3.326, 8.503], [9.312, 0.924, 8.989], [5.03, 7.606, 9.816], [5.972, 8.356, 8.705], [3.092, 10.142, 5.092], [4.138, 3.494, 8.353], [1.971, 9.637, 16.411], [0.312, 7.832, 22.884], [0.361, 9.583, 24.839], [7.033, 7.617, 19.214], [1.727, 9.582, 23.364], [3.554, 0.502, 13.794], [4.79, 6.254, 17.71], [6.976, 2.575, 23.383], [8.119, 5.764, 19.725], [5.565, 0.83, 22.894], [5.262, 4.408, 20.765], [6.726, 9.476, 21.267], [9.568, 4.326, 24.475], [4.627, 3.647, 17.298], [8.42, 9.579, 24.905], [8.541, 9.113, 19.016], [6.396, 4.688, 19.16], [8.087, 4.325, 23.096], [4.268, 6.209, 20.639], [6.976, 6.076, 23.382], [3.163, 9.58, 24.899], [8.422, 6.079, 24.904], [1.727, 2.581, 23.362], [7.436, 3.077, 17.172], [0.741, 7.923, 20.615], [2.135, 5.775, 16.425], [7.492, 0.526, 19.179], [6.979, 9.577, 23.378], [8.505, 5.343, 17.783], [1.878, 9.454, 21.269], [5.606, 2.575, 24.855], [5.56, 4.324, 22.896], [1.726, 6.082, 23.364], [2.842, 7.832, 23.08], [3.589, 3.845, 19.668], [8.09, 7.827, 23.091], [9.566, 7.828, 24.474], [0.635, 4.242, 20.621], [1.397, 6.026, 21.177], [5.562, 7.82, 22.896], [8.42, 2.575, 24.908], [9.568, 0.828, 24.473], [5.607, 6.073, 24.855], [7.22, 1.067, 17.141], [0.31, 4.33, 22.883], [3.684, 2.133, 18.315], [2.225, 3.898, 14.12], [6.774, 6.023, 21.292], [0.363, 2.581, 24.84], [6.368, 4.886, 17.058], [1.448, 2.563, 21.234], [4.309, 4.329, 24.477], [5.605, 9.577, 24.846], [9.544, 3.587, 17.661], [10.146, 9.763, 20.01], [2.844, 0.829, 23.078], [9.76, 8.559, 17.512], [4.309, 7.828, 24.477], [4.511, 1.24, 19.863], [1.868, 1.234, 18.645], [6.176, 0.867, 20.698], [2.84, 4.334, 23.081], [0.362, 6.079, 24.841], [5.629, 8.094, 17.61], [0.315, 0.835, 22.882], [4.31, 0.828, 24.475], [0.794, 4.12, 18.618], [9.494, 1.523, 17.473], [8.093, 0.827, 23.088], [5.579, 7.768, 20.754], [3.164, 2.58, 24.891], [3.163, 6.082, 24.896], [7.533, 1.066, 15.099], [7.944, 5.432, 10.486], [10.476, 9.621, 13.47], [2.719, 1.956, 16.267], [5.157, 0.889, 17.179], [10.324, 4.606, 10.238], [9.38, 7.328, 20.082], [7.738, 4.92, 14.706], [0.433, 0.845, 14.592], [9.212, 4.16, 20.184], [1.08, 0.692, 20.495], [8.746, 2.459, 12.309], [2.01, 1.884, 13.677], [3.802, 0.02, 15.772], [5.294, 4.802, 15.08], [3.079, 5.764, 18.794], [10.103, 3.758, 15.751], [10.483, 7.254, 15.188], [1.72, 7.363, 18.893], [8.568, 7.826, 15.925], [0.732, 5.329, 14.804], [3.413, 4.15, 15.742], [6.575, 2.724, 21.248], [1.226, 7.778, 16.889], [6.885, 6.842, 16.508], [8.853, 3.294, 14.094], [4.696, 8.708, 19.268], [0.848, 0.872, 16.753], [3.795, 8.044, 13.508], [3.263, 9.521, 12.205]]}, "structure_after_r2SCAN": {"cell_angstrom": [10.5, 10.5, 30.0], "elements": "O Si Si O O Si Si O O Si O O O O O O Si Si O O O O O Si O O O O O Si O O Si Si Si O O O O O Si O Si O O Si O Si O O O O O O Si Si Si O Si O Si O O O O O Si Si Si O O O O O O O Hf O O Hf Hf O Hf O Hf O O Hf O O O Hf O O Hf O Hf O O Hf O O O O Hf O O O Hf Hf O O O Hf O Hf O Hf O O O Hf O Hf O Hf O O O Hf O O Hf O O Hf O Hf O O O Hf O O O O In O O O O O O O In O In In O In O O O In In In O In O In O In O In", "tags": "011101101001001000001100111100000101100011010011010001100011010011011000122121121211212112122221111211222212211222212111211221121211122122112122111111111111111111111111111111", "positions_angstrom": [[3.617, 1.126, 7.226], [8.54, 0.718, 11.644], [7.469, 9.931, 13.963], [8.167, 1.006, 10.088], [2.63, 7.328, 5.399], [6.531, 5.043, 13.92], [1.543, 1.485, 10.61], [6.095, 4.151, 5.636], [4.524, 8.658, 10.755], [1.507, 3.139, 6.022], [9.418, 0.23, 5.853], [1.847, 8.002, 9.9], [2.141, 4.634, 5.783], [0.182, 6.115, 5.845], [6.073, 3.436, 10.112], [10.441, 2.784, 5.689], [6.279, 2.517, 5.826], [1.749, 6.162, 6.175], [7.219, 9.412, 6.704], [8.988, 1.961, 7.776], [1.404, 8.184, 12.421], [6.05, 9.217, 14.216], [2.459, 2.173, 5.125], [8.832, 9.543, 6.805], [6.355, 6.662, 13.906], [4.798, 8.014, 15.891], [10.054, 6.992, 10.864], [8.687, 8.816, 14.172], [9.32, 8.074, 6.409], [2.61, 7.685, 8.494], [4.846, 8.746, 6.166], [6.202, 2.205, 7.425], [6.778, 5.261, 6.626], [5.257, 7.781, 14.303], [9.443, 6.507, 6.781], [0.27, 1.237, 9.666], [7.612, 8.94, 17.089], [1.699, 2.822, 7.617], [9.465, 6.393, 8.412], [7.808, 2.2, 5.374], [0.766, 4.378, 11.507], [5.676, 6.213, 10.552], [3.26, 8.761, 5.942], [1.744, 5.713, 11.473], [5.09, 1.649, 5.11], [9.194, 1.832, 6.151], [2.856, 1.57, 9.675], [1.139, 7.213, 11.141], [9.324, 9.931, 8.304], [1.475, 2.912, 11.436], [3.969, 6.852, 8.808], [2.619, 8.9, 7.42], [6.53, 4.688, 8.126], [9.735, 10.156, 11.678], [6.521, 4.858, 10.827], [3.077, 2.262, 8.253], [6.088, 8.315, 7.072], [6.265, 6.781, 6.582], [9.431, 5.809, 9.912], [1.923, 0.449, 11.806], [3.602, 1.123, 5.595], [6.413, 4.498, 12.413], [8.343, 5.433, 6.282], [1.749, 6.509, 7.782], [7.314, 0.05, 12.487], [10.47, 4.442, 12.935], [5.746, 3.326, 8.503], [9.332, 0.912, 8.974], [5.087, 7.524, 9.799], [5.972, 8.356, 8.705], [3.092, 10.142, 5.092], [4.138, 3.494, 8.353], [2.232, 9.206, 16.254], [0.744, 7.226, 22.748], [0.792, 8.977, 24.703], [7.384, 7.063, 19.075], [2.158, 8.975, 23.228], [3.714, 0.184, 13.741], [5.105, 5.79, 17.646], [7.407, 1.968, 23.247], [8.498, 5.231, 19.568], [5.996, 0.223, 22.758], [5.67, 3.817, 20.636], [7.18, 8.896, 21.129], [9.999, 3.719, 24.339], [4.934, 3.172, 17.179], [8.851, 8.973, 24.768], [8.86, 8.614, 18.954], [6.754, 4.154, 19.019], [8.518, 3.718, 22.96], [4.69, 5.646, 20.565], [7.407, 5.469, 23.246], [3.594, 8.973, 24.762], [8.853, 5.472, 24.768], [2.158, 1.974, 23.225], [7.764, 2.613, 17.023], [1.072, 7.354, 20.52], [2.399, 5.39, 16.304], [7.812, 0.008, 19.075], [7.41, 8.97, 23.242], [8.859, 4.862, 17.635], [2.276, 8.858, 21.131], [6.037, 1.968, 24.719], [5.992, 3.718, 22.76], [2.157, 5.475, 23.228], [3.273, 7.226, 22.944], [3.919, 3.362, 19.581], [8.522, 7.22, 22.955], [9.997, 7.221, 24.338], [1.036, 3.645, 20.468], [1.79, 5.437, 21.009], [5.993, 7.214, 22.76], [8.852, 1.968, 24.772], [9.999, 0.222, 24.337], [6.038, 5.467, 24.719], [7.49, 0.612, 17.06], [0.742, 3.724, 22.747], [3.971, 1.681, 18.238], [2.488, 3.574, 14.031], [7.184, 5.42, 21.162], [0.794, 1.974, 24.704], [6.669, 4.405, 16.923], [1.847, 1.972, 21.095], [4.74, 3.722, 24.34], [6.036, 8.971, 24.709], [9.888, 3.11, 17.544], [10.467, 9.209, 19.98], [3.276, 0.223, 22.942], [10.065, 8.128, 17.434], [4.74, 7.222, 24.34], [4.869, 0.835, 19.774], [2.227, 0.651, 18.532], [6.505, 0.293, 20.589], [3.271, 3.727, 22.944], [0.793, 5.472, 24.705], [5.936, 7.624, 17.524], [0.746, 0.228, 22.746], [4.742, 0.221, 24.339], [1.195, 3.521, 18.461], [9.798, 1.064, 17.4], [8.524, 0.221, 22.952], [5.998, 7.199, 20.644], [3.595, 1.974, 24.755], [3.595, 5.476, 24.76], [7.74, 0.604, 15.049], [8.02, 5.327, 10.467], [10.554, 9.433, 13.352], [2.967, 1.565, 16.18], [5.433, 0.431, 17.108], [10.391, 4.509, 10.146], [9.722, 6.792, 19.97], [7.917, 4.559, 14.636], [0.606, 0.552, 14.535], [9.614, 3.629, 20.002], [1.458, 0.095, 20.38], [8.915, 2.145, 12.296], [2.209, 1.591, 13.658], [4.072, -0.381, 15.679], [5.494, 4.434, 15.008], [3.443, 5.327, 18.794], [10.411, 3.37, 15.63], [10.729, 6.858, 15.118], [2.052, 6.888, 18.781], [8.834, 7.422, 15.824], [1.019, 4.992, 14.694], [3.646, 3.748, 15.704], [6.994, 2.128, 21.11], [1.518, 7.349, 16.788], [7.182, 6.381, 16.424], [9.12, 3.016, 14.026], [5.098, 8.248, 19.242], [1.129, 0.413, 16.669], [3.924, 7.717, 13.479], [3.337, 9.268, 12.23]]}, "run_times": ["melt and quench of 2 cells with the learned potential PET-MAD, 64 runs (174 atoms): 3,226 to 5,689 s each on 4 vCPUs (AMD EPYC, Intel Xeon).", "r²SCAN relaxation, 127 runs (174 atoms): 132 to 1,174 s each on 16 vCPUs (AMD EPYC, Intel Xeon).", "HSE06 single point, 4 runs (174 atoms): 539 to 1,012 s each on 16 vCPUs (AMD EPYC, Intel Xeon)."]}